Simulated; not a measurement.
{"formula": "K2NiRhF6", "space_group": "I4/mmm", "property": "refractive index and optical absorption", "method": {"name": "r²SCAN+U by independent particles, moved to HSE06's gap, without excitons, local fields, phonons or spin–orbit coupling", "program": "dft", "known_error": "We have no test on magnets, and in our tests on 54 other crystals with direct gaps over 1.2 eV, it missed the refractive index measured below the gap by 3% on average."}, "notes": ["The onsets share the error of HSE06's gap. In our tests on 44 magnetic insulators of 3d metals, HSE06 missed the measured gap, mostly an edge of absorption, by 0.7 eV on average, and was usually too wide.", "Coordinates of k are in the reciprocal axes of the conventional cell.", "The remaining notes are on the crystal's structure and ground state.", "r²SCAN+U can choose the wrong magnetic order, or give one to a crystal that really has none."], "caution": "Some of these results are doubtful; see the notes after them.", "values": {"refractive_index_at_long_wavelengths": 1.59, "electronic_permittivity": 2.51, "refractive_index_at_589_nm": 1.61, "birefringence_at_long_wavelengths": 0.006, "birefringence_at_589_nm": 0.006, "abbe_number": 28, "onset_of_direct_absorption_at_1_per_μm_eV": 3.14, "onset_above_band_gap_eV": 0.25, "onset_of_direct_absorption_at_10_per_μm_eV": 5.03, "direct_absorption_at_589_nm_per_μm": 0, "efficiency_of_an_ideal_solar_cell_0.5_μm_thick_by_direct_absorption_percent": 2.8}, "structure": {"cell": {"a": 5.722, "c": 8.565}, "sites": [["K", "4d", 0, 0.5, 0.25], ["Ni", "2a", 0, 0, 0], ["Rh", "2b", 0, 0, 0.5], ["F", "4e", 0, 0, 0.2288], ["F", "8h", 0.2481, 0.2481, 0]], "relaxed_in": "r²SCAN+U (U = 2.4 eV on Ni)", "starting_structure": "a calculated one from the Alexandria database"}, "ground_state": {"method": "r²SCAN+U", "program": "dft", "energy_above_hull_meV_per_atom": 99, "magnetic_order": "ferrimagnetic"}, "notes_on_the_results": {"notes": ["Every transition is moved up by 1.85 eV, which makes the least direct gap 2.98 eV, as in HSE06. The band gap in HSE06 is 2.88 eV, and without phonons nothing is absorbed between the two.", "The transition across r²SCAN+U's least direct gap, at the zone-boundary point k = (0.5, 0.5, 0.5), is forbidden or nearly so: its Kane energy 2|p|²/m is under 0.01 eV. No transition at that point up to 3.0 eV higher has a mean Kane energy of 1 eV.", "Some polarisation reaches 1 per μm at 3.11 eV, but from 3.75 to 4.87 eV none does, and only at 4.88 eV do they all. By axis, it is first reached at 3.11 eV across c and 4.87 eV along c. In between, the strongest absorption falls back to 0.15 per μm, at 4.18 eV.", "Up to 10 eV, the mean ε₂, smoothed by 0.1 eV, has 5 peaks, of which the lowest in energy and the most prominent are 0.31 at 3.4 eV, 1.4 at 5.2 eV, 1.7 at 6.7 eV and 2.3 at 9.2 eV.", "Sunlight (AM1.5G) offers 2.5 mA/cm² above the band gap of 2.88 eV, of which a film 500 nm thick on a mirror, with no reflection at its front, absorbs 1.2 by direct transitions. With only the radiative loss of a perfect absorber with that gap, a film's efficiency would be 2.8%. That is as uncertain as the absorption near the edge.", "The shift exceeds the gap that it corrects, so the strength of the absorption near the edge is uncertain. Where that absorption is strong, the index is uncertain too, even at long wavelengths. In a magnet one shift for all transitions is crude, and those within an ion's own shell, which colour many such crystals, are missing.", "A weaker band lies below the main absorption, and the onset at 1 per μm may be either's.", "The remaining notes are on the crystal's structure and ground state.", "The crystal has moments on Rh, which has no U, and in our tests on such compounds the gap in r²SCAN+U was typically a third of HSE06's.", "The ground state leaves out spin–orbit coupling, which is strong on Rh, and can change or remove the moments, and with them the order and any gap."]}, "run_times": {"this_property": ["HSE06 single point with band energies (10 atoms, 75 k-points, bands at 6 k-points, spin-polarised): 31 s on 16 vCPUs (Intel Xeon).", "r²SCAN+U single point with independent-particle optics (10 atoms, 7×7×7 k-mesh, 89 bands, k·p interpolation between the k-points, spin-polarised): 85 s on 4 vCPUs (Intel Xeon).", "r²SCAN+U single point with independent-particle optics (10 atoms, 7×7×7 k-mesh, 1 k-point for the optics, 24 empty bands, spin-polarised): 68 s on 4 vCPUs (Intel Xeon).", "Together these used 18 vCPU-minutes."]}}